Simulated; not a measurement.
{"formula": "Ca3Ag3Ga8", "space_group": "Immm", "property": "plasma frequency and Fermi velocity", "method": {"name": "r²SCAN", "program": "The DFT code and BoltzTraP2 26.3.1", "known_error": "In our tests on 28 metals, its plasma frequencies missed the measured ones by 13% in the median and were mostly too high, most of all in the magnets Fe and FeSn, at 1.7 and 2.6 times the measured."}, "notes": ["BoltzTraP2 interpolated the bands from 901 irreducible k-points. The sums over the Fermi surface are at 300 K, without spin–orbit coupling. The plasma frequency is Drude's, unscreened. All electrons are taken to have one mean free path λ, which isn't calculated. Correlations that make electrons heavier are left out."], "values": {"plasma_frequency_eV": 4.17, "rms_fermi_velocity_1e5_m_per_s": 7.21, "resistivity_times_mean_free_path_1e-16_ohm_m2": 20.9, "lowest_plasma_frequency_eV": 3.77, "highest_plasma_frequency_eV": 4.62, "resistivity_times_mean_free_path_along_best_axis_1e-16_ohm_m2": 17.2, "resistivity_times_mean_free_path_along_worst_axis_1e-16_ohm_m2": 25.4}, "structure": {"cell": {"a": 4.29, "b": 9.872, "c": 12.791}, "sites": [["Ca", "2a", 0, 0, 0], ["Ca", "4i", 0, 0, 0.3043], ["Ag", "2d", 0.5, 0, 0.5], ["Ag", "4h", 0, 0.2004, 0.5], ["Ga", "8l", 0, 0.2771, 0.1407], ["Ga", "8l", 0, 0.37, 0.3371]], "relaxed_in": "r²SCAN", "starting_structure": "a calculated one, made by putting other elements into a structure from the Materials Project or the Crystallography Open Database and relaxing it with the learned potential PET-OMat"}, "ground_state": {"method": "r²SCAN", "program": "dft", "energy_above_hull_meV_per_atom": 0, "magnetic_order": "none"}, "notes_on_the_results": {"notes": ["The plasma frequency is 4.62 eV along a, 4.09 along c and 3.77 along b, with a root mean square of 4.17. On their own k-mesh, these sums have 0.25 states per eV and atom at the Fermi level.", "The resistivity times λ is 17.2 × 10⁻¹⁶ Ω m² along a, 21.8 along c and 25.4 along b, with a harmonic mean of 20.9."]}, "run_times": {"this_property": ["r²SCAN single point with band energies, 7 runs (14 atoms, 160 k-points): from 14 s (bands at 54 k-points) to 47 s (bands at 901 k-points) on 16 vCPUs (AMD EPYC), summing to 3.6 min.", "BoltzTraP2, band interpolation and Boltzmann transport, 4 runs (14 atoms): from 5 s (5 bands, 54 irreducible k-points) to 10 s (6 bands, 901 irreducible k-points) on 4 vCPUs (AMD EPYC), summing to 27 s.", "Together these used 60 vCPU-minutes."]}}